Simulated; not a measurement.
{"formula": "BaHoAgSe2S", "space_group": "Cmcm", "property": "effective masses", "method": {"name": "r²SCAN+rVV10 without spin–orbit coupling or phonons, as the bare bands' conductivity masses, averaged over each edge's carriers at 300 K", "program": "Our DFT code and BoltzTraP2 26.3.1", "known_error": "We have no test with 4f electrons in the core, and in our tests against HSE06 with spin–orbit coupling, r²SCAN's mean masses were 8% off for the electrons of 12 semiconductors and 13% off for the holes of nine, which were mostly too light."}, "notes": ["A carrier's mass is the harmonic mean over directions.", "The distance to the next band is the least at one k-point, among the states within 0.1 eV of the edge.", "Real 4f levels, which are left out, can lie within the gap, and then take the place of a band edge.", "Coordinates of k are in the reciprocal axes of the conventional cell.", "The remaining notes are on the crystal's structure and ground state.", "Ho is calculated as trivalent, with its 4f electrons held in the core, so their moment and levels are left out. Its PAW file is pslibrary's, regenerated with an added f projector that was set by agreement with VASP.", "r²SCAN+rVV10 puts Cu's and Ag's filled d levels too high, so such a compound's gap is typically 0.6 to 1.1 eV too narrow, and can close."], "values": {"electron_mass_mₑ": 0.59, "electron_masses_by_direction_mₑ": {"along a": 0.37, "along b": 0.78, "along c": 0.94}, "electron_density_of_states_mass_mₑ": 0.63, "effective_density_of_conduction_states_at_300_K_per_cm3": 1.3e+19, "conduction_bottom_at": "zone-boundary point k = (0, 1, 0)", "distance_to_the_next_conduction_band_eV": 0.38, "hole_mass_mₑ": 0.65, "hole_masses_by_direction_mₑ": {"along a": 0.36, "along b": 0.94, "along c": 1.3}, "hole_density_of_states_mass_mₑ": 0.69, "effective_density_of_valence_states_at_300_K_per_cm3": 1.4e+19, "valence_top_at": "Γ", "distance_to_the_next_valence_band_eV": 0.06}, "structure": {"cell": {"a": 4.199, "b": 13.936, "c": 10.387}, "sites": [["Ag", "4c", 0, 0.4715, 0.25], ["Ba", "4c", 0, 0.7416, 0.25], ["Ho", "4a", 0, 0, 0], ["Se", "8f", 0, 0.3618, 0.0477], ["S", "4c", 0, 0.0731, 0.25]], "relaxed_in": "r²SCAN+rVV10", "starting_structure": "a calculated one from the Open Quantum Materials Database"}, "ground_state": {"method": "r²SCAN+rVV10", "program": "our DFT code", "energy_above_hull_meV_per_atom": 0, "magnetic_order_without_4f_moments": "none"}, "run_times": {"this_property": ["Our DFT code, r²SCAN+rVV10 single point with band energies, 6 runs (12 atoms, 48 k-points): from 10 s (bands at 42 k-points) to 33 s (bands at 320 k-points) on 16 vCPUs (Intel Xeon), summing to 2.1 min.", "BoltzTraP2, band interpolation and Boltzmann transport (12 atoms, 6 bands, 521 irreducible k-points): 17 s on 4 vCPUs (AMD EPYC).", "Together these used 34 vCPU-minutes."]}}